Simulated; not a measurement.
{"formula": "C17H14O3S2", "space_group": "P-1", "property": "spin–orbit splittings at the band edges", "method": {"name": "r²SCAN with spin–orbit coupling", "program": "dft", "known_error": "In our tests on 11 semiconductors with no atom heavier than tellurium, r²SCAN's split-off energies were typically 5% under the measured ones (in Carrier and Wei, arXiv:cond-mat/0403409), while its gaps are usually too narrow, and its spin splittings have had only one test against measurement (Sakano et al., arXiv:1205.3005)."}, "notes": ["The bands, and so the gap, were made self-consistent with spin–orbit coupling, with no atom moved.", "The crystal has an inversion, which with time reversal keeps every level twofold, so no band's spins are split.", "Coordinates of k are in the reciprocal axes of the conventional cell.", "The remaining notes are on the crystal's structure and ground state.", "In a crystal of molecules, the gap in r²SCAN+rVV10 was typically 35 to 45% narrower than by G₀W₀ in our tests."], "values": {"r²SCAN_gap_without_the_coupling_eV": 2.96, "r²SCAN_gap_with_the_coupling_eV": 2.96, "valence_top_at": "zone-boundary point k = (0, 0, 0.5)", "conduction_bottom_at": "near k = (0.5, −0.5, 0.17)", "valence_spin_splitting_meV": 0, "valence_spin_splitting_coefficient_α_eV_Å": 0, "conduction_spin_splitting_meV": 0, "conduction_spin_splitting_coefficient_α_eV_Å": 0}, "structure": {"cell": {"a": 5.454, "b": 11.68, "c": 12.248, "alpha": 113.89, "beta": 93.65, "gamma": 95.05}, "sites": [["C", "2i", 0.0084, 0.4264, 0.3394], ["C", "2i", 0.0355, 0.2876, 0.7005], ["C", "2i", 0.0502, 0.7034, 0.7222], ["C", "2i", 0.0768, 0.3847, 0.817], ["C", "2i", 0.1062, 0.2276, 0.1963], ["C", "2i", 0.1447, 0.9649, 0.8479], ["C", "2i", 0.1664, 0.7203, 0.388], ["C", "2i", 0.1884, 0.1917, 0.672], ["C", "2i", 0.2227, 0.4893, 0.323], ["C", "2i", 0.2632, 0.3852, 0.8991], ["C", "2i", 0.2552, 0.8028, 0.0747], ["C", "2i", 0.2868, 0.6261, 0.3949], ["C", "2i", 0.3197, 0.29, 0.178], ["C", "2i", 0.3781, 0.419, 0.2412], ["C", "2i", 0.3768, 0.191, 0.7532], ["C", "2i", 0.4166, 0.2892, 0.8677], ["C", "2i", 0.4779, 0.1668, 0.4301], ["H", "2i", 0.0403, 0.5405, 0.1558], ["H", "2i", 0.1139, 0.5203, 0.5976], ["H", "2i", 0.1213, 0.9563, 0.7555], ["H", "2i", 0.119, 0.7749, -0.0031], ["H", "2i", 0.1492, 0.0628, 0.9105], ["H", "2i", 0.1618, 0.1154, 0.583], ["H", "2i", 0.1609, 0.8166, 0.1544], ["H", "2i", 0.2172, 0.749, 0.7066], ["H", "2i", 0.2922, 0.4599, 0.9889], ["H", "2i", 0.3178, 0.9304, 0.8642], ["H", "2i", 0.3679, 0.891, 0.0892], ["H", "2i", 0.4377, 0.236, 0.1132], ["H", "2i", 0.4908, 0.1148, 0.7263], ["H", "2i", 0.4556, 0.5338, 0.774], ["O", "2i", 0.0622, 0.1019, 0.129], ["O", "2i", 0.3388, 0.0896, 0.3465], ["O", "2i", 0.4024, 0.7014, 0.0471], ["S", "2i", 0.2766, 0.8723, 0.4957], ["S", "2i", 0.465, 0.3315, 0.4934]], "relaxed_in": "r²SCAN+rVV10", "starting_structure": "a measured one from the Crystallography Open Database"}, "ground_state": {"method": "r²SCAN+rVV10", "program": "dft", "energy_above_hull_meV_per_atom": 215, "magnetic_order": "none"}, "notes_on_the_results": {"notes": ["Without the coupling, neither edge is a threefold level that lies clear of the other bands, so no split-off energy is given."]}, "run_times": {"this_property": ["r²SCAN single point, 2 runs (72 atoms): 17 s (16 k-points) and 46 s (63 k-points) on 16 vCPUs (Intel Xeon).", "r²SCAN single point with band energies, 3 runs (72 atoms, 16 k-points): from 33 s (bands at 30 k-points) to 1.7 min (bands at 87 k-points) on 16 vCPUs (Intel Xeon), summing to 3.5 min.", "r²SCAN+SOC single point with band energies (72 atoms, 16 k-points, with a search for the band edges over many further k-points): 74 s on 16 vCPUs (Intel Xeon).", "Together these used 92 vCPU-minutes."]}}